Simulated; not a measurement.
{"formula": "Mg3Sb2", "space_group": "P-3m1", "property": "point defect", "of": {"defect": "Sc on Mg's site", "site": ["Mg", "1a", 0, 0, 0]}, "method": {"name": "r²SCAN+rVV10 supercell at one k-point, searched from several starting structures in PBEsol, corrected for its size, and set against HSE06's band edges", "program": "VASP 6.6.1, with our DFT code for the band edges and the permittivity, and pydefect 0.10.1 for the correction", "known_error": "Twenty donors' levels were 0.15 eV from measured ones on average, but the seven deeper than 0.1 eV were 0.4 off and the worst 1.4; formation energies were 0.5 eV off for Schottky and Frenkel pairs, nearly all in halides, and a like calculation of neutral oxygen vacancies was 0.8 eV off."}, "notes": ["Charges from +1 to −1 were calculated, in a supercell of 50 atoms whose images lie 10.7 Å apart. There, at one mean-value k-point, away from Γ, VASP relaxed twelve defect structures with PBEsol, and then, with r²SCAN+rVV10, the best at each charge that the defect held. A relaxation stops, often at its first step in the second functional, once it is predicted to gain under 4 meV more in the first or 8 meV in the second, and that gain is counted. One that runs out of steps may have up to 50 meV left. The size correction (after Kumagai and Oba) uses a static permittivity of 25 to 27 by axis. Of two sites it is on the one that is lowest at a charge of +1, by 0.42 eV in PBEsol. Its other charges were started only there, and on another site its levels may differ.", "The remaining notes are on the crystal's structure and ground state.", "A real form can lie above another if it is made at high pressure or temperature. DFT can also misrank two forms, as r²SCAN puts rutile above anatase, and hcp Co above bcc.", "Without spin–orbit coupling, a narrow gap in r²SCAN+rVV10 of a compound of Sb, Te, Hg or Tl can be too wide as well as too narrow.", "With spin–orbit coupling a gap in r²SCAN+rVV10 is usually too narrow, so it needn't be nearer the real one than the gap without."], "caution": "Some of these results are doubtful; see the notes after them.", "structure": {"cell": {"a": 4.554, "c": 7.216}, "sites": [["Mg", "1a", 0, 0, 0], ["Mg", "2d", "1/3", "2/3", 0.3666], ["Sb", "2d", "1/3", "2/3", 0.7721]], "relaxed_in": "r²SCAN+rVV10", "starting_structure": "a measured one from the Crystallography Open Database"}, "values": {"host_band_gap_eV": 0.62, "stable_charges": [1, 0], "transition_levels": [{"charges": "+1/0", "above_valence_band_eV": 0.57, "below_conduction_band_eV": 0.06}], "formation_energy_with_fermi_level_at_valence_band_top_eV": {"+1": -0.23, "0": 0.34, "-1": 1.08}, "formation_energy_with_fermi_level_in_mid_gap_eV": 0.08, "growth_for_these_energies": {"favours_the_defect": "most", "chemical_potentials_from_elements_at_0_K_eV": {"Sc": -1.05, "Mg": 0.0}, "in_equilibrium_with": ["elemental Mg", "solid ScSb from the Materials Project"]}, "unpaired_electrons": {"+1": 0, "0": 1}}, "ground_state": {"method": "r²SCAN+rVV10", "program": "our DFT code", "energy_above_hull_meV_per_atom": 7, "magnetic_order": "none"}, "notes_on_the_results": {"notes": ["Aligned by the mean electrostatic potential, HSE06's valence-band top lies 0.16 eV below r²SCAN+rVV10's, and its conduction-band bottom 0.06 eV below r²SCAN+rVV10's, whose gap is 0.52 eV with the supercell's settings. These values leave out spin–orbit coupling, which narrows the ground state's gap by 0.12 eV. Unless it is said below, a deep level stays put while those edges move, so its depth changes by that edge's shift.", "No negative state was found to be stable in the gap (though the crossing (0/−1) lies only 0.12 eV inside the conduction band).", "At a charge of +1, it has 6 Sb at 3.04 to 3.07 Å and 6 Mg at 3.75 to 3.77 Å, where Mg had 6 Sb at 3.10 Å and 6 Mg at 3.73 Å. At a charge of 0, with one unpaired electron and 55% of the atoms' spin on one Sc, it has 6 Sb at 3.08 Å and 6 Mg at 3.73 Å, where Mg had 6 Sb at 3.10 Å and 6 Mg at 3.73 Å.", "Where Sc has a partly filled d or f shell, its levels are less sure, since r²SCAN misplaces such a shell. At a charge of −1 the extra electrons spread widely from each of the search's usual starting structures that settled in PBEsol, whose conduction band lies too low. So four distorted starting structures were relaxed again at a k-point where that band lies 0.35 eV higher. None gave a settled structure with those electrons localised in the gap. A DX centre isn't ruled out.", "With the Fermi level less than 0.23 eV above the valence-band top its energy is below zero, so it would form until it had pushed the Fermi level back.", "At a charge of −1, where it isn't stable, the last carriers may be the band's own, which only so small a cell holds near the defect. Only the nearest neighbours are listed, so longer bonds may be left out.", "The remaining notes are on the crystal's structure and ground state.", "The crystal lies 7 meV per atom above another structure of this formula, one from the Materials Project in space group Ia-3."]}, "run_times": {"this_property": ["Our DFT code, r²SCAN single point, 2 runs (5 atoms): 3 s (100 k-points) and 4 s (320 k-points) on 4 vCPUs (AMD EPYC).", "Our DFT code, r²SCAN single point with band energies, 4 runs (5 atoms): from 4 s (240 k-points, bands at 12 k-points) to 7 s (240 k-points, bands at 118 k-points) on 4 vCPUs (AMD EPYC), summing to 23 s.", "Our DFT code, HSE06 single point with band energies (5 atoms, 144 k-points, bands at 2 k-points): 33 s on 16 vCPUs (AMD EPYC).", "Our DFT code, r²SCAN DFPT Γ-point phonons, permittivity and Born charges with their ground state (5 atoms, 144 k-points, 1,152-point k-mesh for the density and further k-points of its own for the field's response): 46 s on 16 vCPUs (AMD EPYC).", "pydefect, finite-size charge corrections, 14 runs: 2 to 3 s each on 4 vCPUs, summing to 32 s.", "Its runs, timed or not, include those on the perfect crystal, and any on an element, but not those behind its hull of competing phases."]}}